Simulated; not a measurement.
{"formula": "CaMg2(PO4)2", "space_group": "P-3", "property": "refractive index and optical absorption", "method": {"name": "r²SCAN by independent particles, moved to HSE06's gap, without excitons, local fields, phonons or spin–orbit coupling", "program": "dft", "known_error": "In our tests on 54 crystals with direct gaps over 1.2 eV, it missed the refractive index measured below the gap by 3% on average, while Abbe numbers were about a quarter too high, and absorption near the edge was often only half the measured."}, "notes": ["The onsets share the error of HSE06's gap. In our tests on 19 crystals other than halides to which it gave over 6 eV, HSE06 missed the measured gap, mostly an edge of absorption, by 0.65 eV on average, and was usually too narrow.", "The remaining notes are on the crystal's structure and ground state.", "The gap in r²SCAN is typically 20 to 30% too narrow, by our tests."], "values": {"refractive_index_at_long_wavelengths": 1.54, "electronic_permittivity": 2.38, "refractive_index_at_589_nm": 1.55, "birefringence_at_long_wavelengths": 0.001, "birefringence_at_589_nm": 0.001, "abbe_number": 78, "onset_of_direct_absorption_at_1_per_μm_eV": 7.75, "onset_above_band_gap_eV": 0.93, "onset_of_direct_absorption_at_10_per_μm_eV": 8.62, "direct_absorption_at_589_nm_per_μm": 0, "efficiency_of_an_ideal_solar_cell_0.5_μm_thick_by_direct_absorption_percent": 0.0}, "structure": {"cell": {"a": 5.152, "c": 7.576}, "sites": [["Ca", "1a", 0, 0, 0], ["Mg", "2d", "1/3", "2/3", 0.2958], ["P", "2d", "1/3", "2/3", 0.7439], ["O", "2d", "1/3", "2/3", 0.5448], ["O", "6g", 0.0411, 0.3946, 0.8137]], "relaxed_in": "r²SCAN", "starting_structure": "a calculated one, made by putting other elements into a structure from the Materials Project or the Crystallography Open Database and relaxing it with the learned potential PET-OMat"}, "ground_state": {"method": "r²SCAN", "program": "dft", "energy_above_hull_meV_per_atom": 26, "magnetic_order": "none"}, "notes_on_the_results": {"notes": ["Every transition is moved up by 1.15 eV, which makes the least direct gap 6.82 eV, as in HSE06. That is also its band gap.", "The transition across r²SCAN's least direct gap, at Γ, is weak: its Kane energy 2|p|²/m is 0.13 eV, as a mean over polarisations (0.20 across c and 0.00 along c). That is summed over the 2 transitions within about 0.03 eV of the lowest. The first transition at that point whose mean Kane energy is 1 eV or more lies 1.52 eV higher.", "Direct absorption that is under 1 per μm, but can still matter in a thick piece, begins at the least direct gap of 6.82 eV.", "Some polarisation reaches 1 per μm at 7.62 eV, and at 7.87 eV all of them do, a spread of 0.25 eV. By axis, it is first reached at 7.62 eV across c and 7.87 eV along c.", "Up to 14 eV, the mean ε₂, smoothed, has a peak of 3.2 at 11.3 eV."]}, "run_times": {"this_property": ["HSE06 single point with band energies (13 atoms, 36 k-points, bands at 3 k-points): 14 s on 16 vCPUs (AMD EPYC).", "r²SCAN single point with independent-particle optics, 2 runs (13 atoms, 150 k-points): 15 s (1 k-point for the optics, 32 empty bands) and 9.1 min (46 empty bands) on 4 vCPUs (AMD EPYC).", "Together these used 41 vCPU-minutes."]}}